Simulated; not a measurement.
{"formula": "BaAg2TiSe3S", "space_group": "P1", "property": "Seebeck coefficient against doping and temperature", "of": {"carriers": "electrons"}, "method": {"name": "Boltzmann equation at a constant relaxation time, on HSE06's bands with spin–orbit coupling, as our own script fitted them to its levels and r²SCAN's", "program": "The DFT code and BoltzTraP2 26.3.1", "known_error": "In our tests on 16 doped crystals with gaps under 1 eV in r²SCAN, it missed 66 measured coefficients by 20 μV/K in the median, and nine in ten by under 70."}, "notes": ["BoltzTraP2 interpolated the bands from 415 k-points that symmetry leaves distinct, and misses further points near the edges by about 1 meV.", "Each mass is that of one parabolic band with as many electrons and the same conductivity or Seebeck coefficient.", "The values without an axis are for grains of all orientations side by side. In so low a symmetry the axes are the conductivity's principal ones, which are found anew at each doping and temperature.", "While one sign of carrier conducts, the coefficient depends on how the relaxation time changes with energy, and not on its length. The second set of values has scattering in proportion to the density of states, which in doped crystals missed measurements by more, nearly always falling short, and sometimes had the wrong sign.", "Doping only moves the Fermi level in the static crystal's bands, which is crude at 10²¹ per cm³. Phonon drag and polarons are left out, and whether the crystal can be so doped or so heated isn't calculated.", "The remaining notes are on the crystal's structure and ground state.", "r²SCAN+rVV10 puts Cu's and Ag's filled d levels too high, so such a compound's gap is typically 0.6 to 1.1 eV too narrow, and can close."], "caution": "Some of these results are doubtful; see the notes after them.", "structure": {"cell": {"a": 6.347, "b": 6.48, "c": 6.613, "alpha": 100.71, "beta": 117.88, "gamma": 108.89}, "sites": [["Ag", "1a", 0, 0, 0], ["Ag", "1a", -0.0016, 0.2617, 0.3967], ["Ba", "1a", 0.4506, 0.6721, 0.1869], ["Ti", "1a", 0.5043, 0.1994, 0.7083], ["Se", "1a", 0.0937, 0.8531, 0.358], ["Se", "1a", 0.5107, 0.1739, 0.0706], ["Se", "1a", 0.5063, 0.5663, 0.6892], ["S", "1a", 0.8647, 0.2025, 0.7171]], "relaxed_in": "r²SCAN+rVV10", "starting_structure": "a calculated one from the Open Quantum Materials Database"}, "values": {"net_doping_per_cm3": [1e+18, 1e+19, 1e+20, 1e+21], "seebeck_coefficient_microvolt_per_K": {"300 K": [-595, -397, -207, -79], "600 K": [-700, -502, -308, -142], "900 K": [-749, -561, -364, -179]}, "seebeck_coefficient_with_scattering_by_density_of_states_microvolt_per_K": {"300 K": [-543, -346, -156, -19], "600 K": [-629, -431, -236, -67], "900 K": [-557, -487, -291, -109]}, "seebeck_coefficient_by_axis_microvolt_per_K": {"best conducting": {"300 K": [-582, -384, -193, -62], "600 K": [-678, -480, -286, -126], "900 K": [-733, -543, -347, -169]}, "second": {"300 K": [-608, -411, -222, -91], "600 K": [-721, -523, -328, -148], "900 K": [-759, -571, -373, -179]}, "third": {"300 K": [-634, -436, -242, -102], "600 K": [-738, -540, -344, -166], "900 K": [-771, -589, -391, -199]}}, "conductivity_over_relaxation_time_1e18_per_ohm_m_s": {"300 K": [0.018, 0.18, 1.7, 13], "600 K": [0.014, 0.14, 1.3, 11], "900 K": [0.011, 0.11, 1.1, 9.5]}, "conductivity_over_relaxation_time_by_axis_1e18_per_ohm_m_s": {"best conducting": {"300 K": [0.034, 0.33, 3.1, 19], "600 K": [0.023, 0.23, 2.2, 16], "900 K": [0.016, 0.16, 1.6, 13]}, "second": {"300 K": [0.012, 0.12, 1.2, 11], "600 K": [0.011, 0.11, 1.1, 10], "900 K": [0.0095, 0.095, 0.94, 8.4]}, "third": {"300 K": [0.007, 0.07, 0.73, 7.8], "600 K": [0.0075, 0.075, 0.76, 7.5], "900 K": [0.007, 0.07, 0.7, 6.7]}}, "undoped_seebeck_coefficient_microvolt_per_K": {"900 K": 521}, "undoped_seebeck_coefficient_with_scattering_by_density_of_states_microvolt_per_K": {"900 K": 749}, "undoped_seebeck_coefficient_by_axis_microvolt_per_K": {"best conducting": {"900 K": 510}, "second": {"900 K": 584}, "third": {"900 K": 461}}, "undoped_conductivity_over_relaxation_time_1e18_per_ohm_m_s": {"900 K": 0.0022}, "undoped_conductivity_over_relaxation_time_by_axis_1e18_per_ohm_m_s": {"best conducting": {"900 K": 0.0028}, "second": {"900 K": 0.002}, "third": {"900 K": 0.0017}}, "undoped_carriers_of_each_sign_per_cm3": {"900 K": 3.3e+16}, "fermi_level_above_the_conduction_band_bottom_eV": {"300 K": [-0.12, -0.06, 0.01, 0.13], "600 K": [-0.3, -0.18, -0.06, 0.1], "900 K": [-0.51, -0.33, -0.15, 0.05]}, "conductivity_mass_in_electron_masses": {"300 K": [1.6, 1.6, 1.7, 2.2], "600 K": [2.0, 2.1, 2.1, 2.5], "900 K": [2.6, 2.6, 2.6, 3.0]}, "seebeck_mass_in_electron_masses": {"300 K": [2.2, 2.2, 2.2, 2.7], "600 K": [2.5, 2.5, 2.5, 2.8], "900 K": [2.6, 2.6, 2.6, 2.7]}, "highest_power_factor_over_relaxation_time_1e10_W_per_m_K2_s": {"300 K": 7.9, "600 K": 23, "900 K": 30}, "doping_at_that_power_factor_per_cm3": {"300 K": 2e+20, "600 K": 1e+21, "900 K": 1e+21}, "seebeck_coefficient_at_that_power_factor_microvolt_per_K": {"300 K": -144, "600 K": -142, "900 K": -179}, "gap_of_these_bands_eV": 1.33}, "ground_state": {"method": "r²SCAN+rVV10", "program": "dft", "energy_above_hull_meV_per_atom": 47, "magnetic_order": "none"}, "notes_on_the_results": {"notes": ["The bands are r²SCAN's, corrected by a fit to HSE06's own levels at 44 k-points. Near the edges the fit misses a point that is left out of it by about 4 meV, on average.", "The bands have a gap of 1.33 eV, against a gap of 0.73 eV in r²SCAN with spin–orbit coupling.", "Within 0.3 eV of their bottom, the conduction bands have minima at the zone-boundary point k = (−0.5, 0.5, 0.5) (one valley) and at a point near k = (−0.42, 0.4, 0.57) (2 valleys, 0.18 eV higher). Here k is in the reciprocal axes of the conventional cell. Valleys with a barrier of under 15 meV between them count as one.", "The undoped crystal's own electrons and holes change the coefficient by 10 μV/K or more up to 10¹⁸ per cm³ at 900 K, and the second set's often at heavier doping and lower temperature too. Those values hang on the gap, and on giving electrons and holes the same relaxation time.", "The undoped values hang on the gap, and the coefficient above all on the assumption that electrons and holes have the same relaxation time. At 900 K they hold only for a perfect crystal, since a real one's defects can outnumber so few carriers. At 300 and 600 K the gap is too wide for the sums to give them.", "The highest power factor is sought among the dopings of 10¹⁷ to 10²¹ per cm³ that give the coefficient the carriers' own sign, and leave the Fermi level within 0.5 eV of the gap. At 600 and 900 K it is still rising at one of those limits.", "The remaining notes are on the crystal's structure and ground state.", "The crystal's relaxation moved far from the starting structure."]}, "run_times": {"this_property": ["r²SCAN single point (8 atoms, 4×4×4 k-mesh): 23 s on 4 vCPUs (AMD EPYC).", "r²SCAN single point (8 atoms, 6×6×6 k-mesh): 15 s on 16 vCPUs (AMD EPYC).", "r²SCAN single point with band energies (8 atoms, 5×5×5 k-mesh, bands at 322 k-points): 23 s on 16 vCPUs (AMD EPYC).", "r²SCAN single point with band energies, 2 runs (8 atoms, 5×5×5 k-mesh): 38 s (bands at 39 k-points) and 43 s (bands at 45 k-points) on 4 vCPUs (AMD EPYC).", "r²SCAN+SOC single point with band energies, 6 runs (8 atoms, 120 k-points): from 50 s (bands at 47 k-points) to 1.8 min (bands at 112 k-points) on 16 vCPUs (Intel Xeon), summing to 7.1 min.", "Gaussian-process model of a hybrid's correction to the bands, 3 runs: 3 to 4 s each on 4 vCPUs (Intel Xeon), summing to 10 s.", "HSE06+SOC single point with band energies, 2 runs (8 atoms, 3×3×3 k-mesh, light settings): 3.9 min (bands at 12 k-points) and 5.3 min (bands at 18 k-points) on 16 vCPUs (Intel Xeon).", "BoltzTraP2, band interpolation and Boltzmann transport (8 atoms, 12 bands, 415 irreducible k-points): 13 s on 4 vCPUs (Intel Xeon).", "BoltzTraP2, band interpolation and search for valleys (8 atoms, 12 bands, 415 irreducible k-points): 8 s on 4 vCPUs (Intel Xeon).", "Together these used 4.6 vCPU-hours."]}}